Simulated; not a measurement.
{"formula": "MnRuPdAl", "space_group": "F-43m", "property": "relaxed structure and formation energy", "method": {"name": "r²SCAN", "program": "dft", "known_error": "On magnetic metals in our tests, it missed measured formation enthalpies by 0.08 eV per atom and volumes by 2% on average. Its competing phases and elements may have used any of our builds. Put on one zero, their energies agreed within 0.13 meV per atom in nine of ten, but about one magnetic run in fifty ended in another state."}, "notes": ["A learned potential took the relaxation's first steps, and DFT finished it. No distortion of lower symmetry was looked for, except any that an order of spins or orbitals brings, so the crystal may be unstable against one.", "The hull is built from a list of measured and predicted phases of these elements, in the same method. Most of those were relaxed by a learned potential and then loosely by DFT, which in a few left the potential's cell as it was.", "In our tests the cohesive energies of 22 transition metals missed by 0.4 eV per atom on average, and a compound carries its elements' errors in proportion.", "The states at the Fermi level are averaged over about 0.1 eV.", "Our list of phases has no other structure of this formula, so none was compared.", "r²SCAN can give a metal moments that are too large, or that the real one lacks, and can choose the wrong order."], "caution": "Some of these results are doubtful; see the notes after them.", "structure": {"cell": {"a": 6.052}, "sites": [["Mn", "4a", 0, 0, 0], ["Ru", "4c", 0.25, 0.25, 0.25], ["Pd", "4d", 0.75, 0.75, 0.75], ["Al", "4b", 0.5, 0.5, 0.5]], "relaxed_in": "r²SCAN", "before_relaxation": {"source": "a calculated one from the Alexandria database", "space_group": "F-43m", "cell": {"a": 6.077}, "sites": [["Mn", "4a", 0, 0, 0], ["Ru", "4c", 0.25, 0.25, 0.25], ["Pd", "4d", 0.75, 0.75, 0.75], ["Al", "4b", 0.5, 0.5, 0.5]]}}, "values": {"formation_energy_eV_per_atom": -0.58, "energy_above_hull_meV_per_atom": 76, "cohesive_energy_eV_per_atom": 4.88, "band_gap_eV": 0.0, "states_at_fermi_level_per_eV_per_atom": 0.54, "unenhanced_sommerfeld_coefficient_mJ_per_K2_per_mol_of_atoms": 1.28, "density_g_per_cm3": 8.67, "volume_Å3_per_atom": 13.85, "magnetic_order": "antiferromagnetic", "kind_of_order_is_decided_in_this_method": true, "net_moment_μB_per_formula_unit": 0.0, "dimensions_of_bonding": 3, "is_polar": false, "nearest_neighbours_Å": {"Mn–Pd": 2.62, "Mn–Ru": 2.62, "Ru–Al": 2.62}, "neighbours": {"Mn": "4 Pd at 2.62 Å, 4 Ru at 2.62 Å and 6 Al at 3.03 Å", "Ru": "4 Mn at 2.62 Å, 4 Al at 2.62 Å and 6 Pd at 3.03 Å", "Pd": "4 Mn at 2.62 Å, 4 Al at 2.62 Å and 6 Ru at 3.03 Å", "Al": "4 Ru at 2.62 Å, 4 Pd at 2.62 Å and 6 Mn at 3.03 Å"}, "lowest_mixture_of_other_formulas": [{"formula": "MnPd", "space_group": "P4/mmm", "share_of_atoms": 0.375, "formation_energy_eV_per_atom": -0.544, "structure_is_from": "the Materials Project"}, {"formula": "Ru2PdAl3", "space_group": "Cmmm", "share_of_atoms": 0.375, "formation_energy_eV_per_atom": -0.881, "structure_is_by_analogy": true}, {"formula": "Ru2MnAl", "space_group": "Fm-3m", "share_of_atoms": 0.25, "formation_energy_eV_per_atom": -0.486, "structure_is_from": "the Materials Project"}], "energy_above_that_mixture_meV_per_atom": 76}, "notes_on_the_results": {"notes": ["The formation energy is relative to antiferromagnetic δ-Mn (lower in r²SCAN than its usual form), hcp Ru, fcc Pd (ferromagnetic in r²SCAN, unlike the real metal; the moments lower that metal by about 10 meV per Pd atom) and fcc Al.", "In its magnetic order, a distortion shifts atoms by up to 0.01 Å, which is averaged out in the structure that is given."]}, "run_times": {"relaxation_and_ground_state": ["The learned potential PET-OMat, first guess at the structure, which DFT may not use (4 atoms): 12 s on 4 vCPUs (AMD EPYC).", "r²SCAN single point, 7 runs (spin-polarised): from 6 s (4 atoms, 6×6×6 k-mesh) to 27 s (8 atoms, 864 k-points) on 4 vCPUs (AMD EPYC), summing to 88 s.", "r²SCAN single point (16 atoms, 256 k-points, spin-polarised, light settings): 12 s on 16 vCPUs (AMD EPYC).", "r²SCAN relaxation (4 atoms, 9×9×9 k-mesh, spin-polarised, 5 steps): 12 s on 4 vCPUs (AMD EPYC).", "r²SCAN relaxation, 2 runs (spin-polarised): 9 s (8 atoms, 392 k-points, 5 steps) and 12 s (4 atoms, 16×16×16 k-mesh, 4 steps) on 16 vCPUs (AMD EPYC).", "r²SCAN single point with band energies (8 atoms, 864 k-points, bands at 213 k-points, spin-polarised): 19 s on 16 vCPUs (AMD EPYC).", "Together these used 21 vCPU-minutes."]}}